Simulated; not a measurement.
{"formula": "NbVAs2", "space_group": "Pnma", "property": "magnetocrystalline anisotropy and orbital moments", "method": {"name": "r²SCAN with spin–orbit coupling, in the projected form, by second variation, summed by tetrahedra, without the spins' canting", "program": "dft", "known_error": "On 20 ferromagnetic metals in our tests, given their measured structures and orders, it had the measured easy direction for 16 and the anisotropy constant within a factor of two for 10, but another order can reverse its sign. r²SCAN has no unique form for spins that can tilt. On 60 random magnets with small cells, in the DFT code but with smearing, older PAW data and coarser k-meshes, the spin–orbit part in its multicollinear form, which we trust less, differed from the projected form's by a median of 21%, and had the other sign for 6."}, "notes": ["In the calculated order, spins are opposed in all of the V–V pairs at 2.82 Å and in none at 3.43 Å. The real crystal's pattern can be another.", "The anisotropy is for 0 K, and includes the dipolar energy. We haven't tested the orbital moments against measurements.", "An element's sites are numbered as they come in the structure."], "caution": "The crystal's structure or ground state is in some doubt; see the notes after the results.", "structure": {"cell": {"a": 5.974, "b": 3.432, "c": 12.975}, "sites": [["Nb", "4c", -0.0034, 0.25, 0.1661], ["V", "4c", 0.0084, 0.25, 0.4136], ["As", "4c", 0.1691, 0.25, 0.6994], ["As", "4c", 0.1919, 0.25, 0.9658]], "relaxed_in": "r²SCAN", "starting_structure": "a calculated one from the Open Quantum Materials Database"}, "values": {"anisotropy_constant_MJ_per_m3": 0.24, "anisotropy_energy_meV_per_magnetic_atom": 0.098, "easy_axis": "a", "hard_axis": "b", "direction_is_clear_of_the_k_point_error": true, "orbital_moments_μB": {"spins along a": {"Nb": 0.001, "V": -0.016}, "spins along c": {"Nb": -0.003, "V": -0.018}}}, "ground_state": {"method": "r²SCAN", "program": "dft", "energy_above_hull_meV_per_atom": 83, "magnetic_order": "antiferromagnetic"}, "notes_on_the_results": {"notes": ["Spin–orbit coupling is added to the collinear state by second variation. In r²SCAN the spin moments within atomic spheres are Nb ±0.04, V ±1.36, As1 ±0.04 μB.", "The easiest direction is a. Spins along c cost 0.098 meV per magnetic atom more, and along b, the hardest, 0.130. The barrier between the first two is K = 0.236 MJ/m³, to within about 0.033 from the k-points and how they are summed.", "In meV per magnetic atom, the energy along c less that along a is made of +0.059 from spin–orbit coupling in second variation with smearing, +0.028 from removing the smearing and +0.011 from the dipolar fields between the atoms (without a sample's shape). Half the change in each element's spin–orbit energy is Nb +0.027, V +0.002, As +0.027. That splits what two elements cause together equally between them, and would add up to the first part if second order were exact.", "Orbital moments are means over a site's atoms, projected on orthogonalised (Löwdin) atomic orbitals, in second variation, and positive where parallel to the atom's spin.", "The dipolar part is summed over the spin density of the run without spin–orbit coupling. It leaves out each atom's field on itself, taking an atom to be all the points that lie nearest to it.", "In its projected form, r²SCAN sees the spin density only along the direction that is being tested, so a tilt of the spins away from that direction has no exchange field. Symmetry lets the spins cant when they lie along some of these directions. The projected form leaves out the energy of that canting, which can exceed the whole anisotropy, and reverse its sign.", "The finest k-mesh has 1,536 points. The directions' energies are summed on it by tetrahedra, which have no smearing but converge more slowly with the k-mesh. The density, the spin and orbital moments and the elements' shares have a Gaussian smearing of 0.1 eV. The PAW data and the cutoff, of 429 eV, are the defaults of the DFT code.", "The remaining notes are on the crystal's structure and ground state.", "Only some starts reach its moments, and DFT often gives such a metal moments that the real one lacks, so this one's may not be real.", "The ground state's bands, in r²SCAN, touch or overlap only slightly, and that functional can close a real gap."]}, "run_times": {"this_property": ["r²SCAN single point (16 atoms, 192 k-points, spin-polarised): 92 s on 8 vCPUs (Intel Xeon).", "NumPy and SciPy, dipolar sum over the spin density: 13 s on 8 vCPUs (Intel Xeon).", "r²SCAN single point with force-theorem magnetic anisotropy, continued from the converged state (16 atoms, 192 k-points, 1,536-point k-mesh for the non-self-consistent bands, spin-polarised): 19 min on 8 vCPUs (Intel Xeon).", "Together these used 2.7 vCPU-hours."]}}